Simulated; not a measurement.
{"formula": "YRh4Si2", "space_group": "Pnma", "property": "phonon-limited electrical resistivity", "method": {"name": "Harmonic phonons and their coupling to the electrons by linear response in PBEsol, without spin–orbit coupling, and then the Boltzmann equation, whose result our own script scales to the converged plasma energy", "program": "dft", "known_error": "In our tests on 16 compounds, which were without spin–orbit coupling, it gave 0.45 to 1.6 times the measured resistivities, and typically 0.75 times."}, "notes": ["The mesh of phonons stands for a supercell 11 Å wide. The electrons' smearing of 0.4 eV, with which the phonons were calculated, can hide a weak charge-density wave. For the sums over the Fermi surface, the phonons and their coupling were interpolated onto a much denser mesh.", "The resistivity that is given without an axis is the inverse of the conductivity's mean over directions, the mean free path is a mean too, and the plasma energy a root mean square.", "In our tests on 19 superconductors, which were without spin–orbit coupling, λ in PBEsol missed the value inferred from experiment by a factor of 1.4 on average.", "It's in PBEsol since the DFT code's linear response in r²SCAN, as we've set it up, could have outlasted the time that we give a run."], "caution": "Some of these results are doubtful; see the notes after them.", "values": {"resistivity_300K_microohm_cm": 63, "resistivity_by_axis_300K_microohm_cm": {"a": 100, "b": 36, "c": 91}, "resistivity_rise_300K_percent_per_K": 0.37, "resistivity_77K_microohm_cm": 10, "resistivity_of_8nm_wire_along_best_of_three_axes_300K_microohm_cm": 51, "current_weighted_mean_free_path_300K_nm": 5.9, "drude_lifetime_300K_fs": 17, "electronic_thermal_conductivity_by_wiedemann_franz_300K_W_per_m_K": 12, "plasma_energy_eV": 2.2, "plasma_energy_by_axis_eV": {"a": 1.6, "b": 2.9, "c": 1.8}, "root_mean_square_fermi_speed_1e6_m_per_s": 0.26, "states_of_both_spins_at_fermi_level_per_eV_per_atom": 0.38, "electron_phonon_coupling_lambda": 0.27, "transport_electron_phonon_coupling": 0.26, "phonon_energy_below_which_half_of_the_transport_coupling_lies_meV": 15, "phonon_energy_below_which_half_of_the_resistivity_at_77K_lies_meV": 13}, "structure": {"cell": {"a": 11.206, "b": 4.091, "c": 9.035}, "sites": [["Y", "4c", 0.1757, 0.25, 0.1492], ["Rh", "4c", -0.0002, 0.25, 0.8852], ["Rh", "4c", 0.1544, 0.25, 0.4933], ["Rh", "4c", 0.2308, 0.25, 0.8185], ["Rh", "4c", 0.4411, 0.25, 0.1734], ["Si", "4c", 0.3637, 0.25, 0.412], ["Si", "4c", 0.442, 0.25, 0.8841]], "relaxed_in": "r²SCAN", "starting_structure": "a calculated one from the Materials Cloud three-dimensional crystals database, as copied in the data set Massive Atomic Diversity"}, "ground_state": {"method": "r²SCAN", "program": "dft", "energy_above_hull_meV_per_atom": 8, "magnetic_order": "none"}, "notes_on_the_results": {"notes": ["The values aren't for the structure given, but for the one to which it relaxes again in PBEsol, where its volume is 1.6% smaller.", "In μΩ cm, the resistivity is 1207 times the transport coupling, λ_tr, over the square of the plasma energy in eV, times 0.95 for how fully 300 K excites the phonons, and times 0.96 for the rest: the current favours the states that scatter least, and the bands change within kT of the Fermi level. The rise with temperature and the value at 77 K are by Ziman's formula, which at 77 K lay 10 to 80% above the full Boltzmann equation in our tests.", "The wire is a square one along b, the best of three directions at right angles, whose walls scatter every electron diffusely. Wires in other directions may differ: in our two tests on cubic metals, they gave up to 7% more in NiAl, and about twice as much in ReO₃.", "The mean free path isn't scaled to the converged plasma energy, and its convergence with the mesh for the Fermi surface wasn't checked. With an eighth of the points on the mesh for the Fermi surface, the resistivity comes out within 1%, and the wire's differs by under 1%. The full mesh's density of states is within 3% of the converged one. The phonons' own mesh wasn't refined. At q = (0, 0, 0.5), q = (0, 0.5, 0.5), q = (0.5, 0, 0), q = (0.5, 0, 0.5), q = (0.5, 0.5, 0) and q = (0.5, 0.5, 0.5) in the reciprocal axes of the cell that is given, where a distortion would double the primitive cell, the phonons are merely interpolated, so an instability there could be missed."]}, "run_times": {"this_property": ["PBEsol single point (28 atoms, 30 k-points): 15 s on 4 vCPUs (AMD EPYC).", "PBEsol single point (28 atoms, 216 k-points): 18 s on 16 vCPUs (AMD EPYC).", "PBEsol relaxation (28 atoms, 96 k-points, 5 steps): 18 s on 16 vCPUs (AMD EPYC).", "PBEsol DFPT electron–phonon coupling with its ground state, Boltzmann resistivity and Eliashberg equations (28 atoms, 108 k-points, 4-point q-mesh, 2,048-point fine k- and q-mesh): 1.9 h on 60 vCPUs (Intel Xeon).", "Together these used 113 vCPU-hours."]}}